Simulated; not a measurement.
{"guest": "S", "face": "TiN(100)", "about": "S in place of N, from the face inwards. That bears on whether it gathers at the face of a growing film of TiN, or is buried in it.", "method": "Plane-wave PAW DFT in VASP 6.6.1, with its usual datasets at 450 eV. rev-vdW-DF2 made the structures, from the proposals of the learned potential PET-MAD. RPBE, BEEF-vdW and r²SCAN+rVV10 are single points on those, with all lengths scaled to each one's own lattice. The face is an ideal one, in a small cell with no other defect, and energies are electronic unless they say otherwise. The slab is Ti48N48, 10.6 Å thick with its lowest 32 atoms held, in a cell of 0.72 nm² by 24.1 Å. Its k-mesh is 3×3 for structures and 4×4 shifted for energies, which are extrapolated from a Gaussian smearing of 0.2 eV, and have a dipole correction. The slab's runs have no spin, and each state was tested for a magnet from one start in rev-vdW-DF2. Against rev-vdW-DF2's, lengths are +1.1% in RPBE, +0.6% in BEEF-vdW, +0.0% in r²SCAN+rVV10. The guest is counted from H2S less H2, in the gas, and the atom that it replaces from NH3 less 3/2 H2, in the gas, which needn't be in equilibrium with this compound.", "search": "One N atom was replaced in each of 3 of its planes. At each site, PET-MAD relaxed 32 starts up to 1.5 Å off the site, and DFT the lowest one or two that stayed within 2.4 Å of it and left the other atoms on theirs. Any structure in which whole planes of the film had slid was set aside, even if lower, since these values are for the unfaulted film. The guest may be lower between the atoms, on top of the face, or where a neighbour has filled the site, none of which is sought here, and nor is any barrier.", "known_errors": ["Our check against measurements, mostly quoted ones, had only lone atoms in pure metals, with no halogen and only two on a lattice site. It added the interstitials' zero-point energies. For the deepest H's energy against the enthalpy of solution in the bulk, in 14 cases (H), rev-vdW-DF2 was off by a mean 0.11 eV (24% of their mean size), and by 21% in the changes between them, which met our mark. The first figure is 42% in RPBE, 52% in BEEF-vdW and 23% in r²SCAN+rVV10. For the face's state against the deepest, beside the enthalpy of segregation, in 15 cases (C, S, Si and H), rev-vdW-DF2 was off by a mean 0.29 eV (23% of their mean size), and by 56% in the changes between them, which missed our mark. The first figure is 25% in RPBE, 25% in BEEF-vdW and 30% in r²SCAN+rVV10. Those on a lattice site were off by 0.70 eV (50%) and 0.75 eV (79%), against measurements that we had marked beforehand as weak.", "In random samples, the differences between a case's states and tops moved by a mean 0.01 eV (1% of their mean size) and at most 0.10 eV, in 174 cases, with two more k-points each way in rev-vdW-DF2. Lone atoms' formation energies then moved by a mean 0.01 eV (1% of their mean size) and at most 0.14 eV, in 171 cases. The Bader charges' grid wasn't tested.", "Our DFT code, a second code with its own datasets, differed on the energies between states and tops by a mean 0.02 eV (1% of their mean size) and at most 0.14 eV, in 122 cases, and in r²SCAN+rVV10 by a mean 0.02 eV (1% of their mean size) and at most 0.15 eV, in 122 cases. It didn't repeat the formation energies.", "On lattice sites, a larger slab moved those differences in rev-vdW-DF2 by a mean 0.11 eV (13% of their mean size) and at most 0.53 eV, in 18 cases, and the formation energies by a mean 0.09 eV (5% of their mean size) and at most 0.59 eV, in 20 cases.", "Between the atoms, a larger slab moved those differences in rev-vdW-DF2 by a mean 0.08 eV (4% of their mean size) and at most 0.37 eV, in 9 cases, and the formation energies by a mean 0.05 eV (4% of their mean size) and at most 0.20 eV, in 9 cases.", "With three times the starts, on the same potential, 1 of 119 states and 1 of 15 tops were new or over 0.05 eV lower."], "sites": [{"site_under_the_outermost_atoms_Å": 0.0, "the_guest_lies": "beside or over the vacancy, rather than in it", "formation_energy_eV": {"rev-vdW-DF2": -1.12, "RPBE": -1.2, "BEEF-vdW": -1.17, "r²SCAN+rVV10": -1.15, "range": "0.08 eV, 7% of their mean size", "signs": "agree"}, "energy_over_that_at_4.3_Å_eV": {"rev-vdW-DF2": -3.69, "RPBE": -3.65, "BEEF-vdW": -3.59, "r²SCAN+rVV10": -3.89, "range": "0.30 eV, 8% of their mean size", "signs": "agree"}, "in_rev-vdW-DF2": {"move_off_the_site_Å": 1.1, "height_over_the_clean_face's_outermost_atoms_Å": 1.1, "nearest_neighbours_Å": {"Ti": [2.54, 2.54, 2.54, 2.54]}, "bader_charge_e": -1.19, "largest_move_of_a_film_atom_Å": 0.12, "it_and_its_neighbours_Å": "S 0.00 0.00 1.10; Ti -2.23 0.00 -0.12; Ti 0.00 2.23 -0.12; Ti 0.00 -2.23 -0.12; Ti 2.23 0.00 -0.12"}}, {"site_under_the_outermost_atoms_Å": 2.1, "the_guest_lies": "in the site", "formation_energy_eV": {"rev-vdW-DF2": 2.8, "RPBE": 2.74, "BEEF-vdW": 2.69, "r²SCAN+rVV10": 2.98, "range": "0.29 eV, 10% of their mean size", "signs": "agree"}, "energy_over_that_at_4.3_Å_eV": {"signs": "agree"}, "in_rev-vdW-DF2": {"move_off_the_site_Å": 0.1, "height_over_the_clean_face's_outermost_atoms_Å": -2.04, "nearest_neighbours_Å": {"Ti": [2.23, 2.29, 2.29, 2.29, 2.29, 2.38]}, "bader_charge_e": -1.23, "largest_move_of_a_film_atom_Å": 0.36, "it_and_its_neighbours_Å": "S 0.00 0.00 -2.04; Ti 0.00 0.00 0.19; Ti 0.00 -2.29 -2.17; Ti -2.29 0.00 -2.16; Ti 2.29 0.00 -2.17; Ti 0.00 2.29 -2.17; Ti 0.00 0.00 -4.43"}}, {"site_under_the_outermost_atoms_Å": 4.3, "the_guest_lies": "in the site", "formation_energy_eV": {"rev-vdW-DF2": 2.57, "RPBE": 2.45, "BEEF-vdW": 2.42, "r²SCAN+rVV10": 2.74, "range": "0.32 eV, 13% of their mean size", "signs": "agree"}, "in_rev-vdW-DF2": {"move_off_the_site_Å": 0.06, "height_over_the_clean_face's_outermost_atoms_Å": -4.23, "nearest_neighbours_Å": {"Ti": [2.29, 2.29, 2.29, 2.29, 2.3, 2.3]}, "bader_charge_e": -1.23, "largest_move_of_a_film_atom_Å": 0.27, "it_and_its_neighbours_Å": "S 0.00 0.00 -4.23; Ti 0.00 -2.29 -4.19; Ti 2.29 0.00 -4.19; Ti 0.00 2.29 -4.19; Ti -2.29 0.00 -4.19; Ti 0.00 0.00 -1.94; Ti 0.00 0.00 -6.54"}}], "run_times": ["rev-vdW-DF2 single points on a crystal at several volumes in VASP (2 atoms): 486 s on 16 vCPUs (AMD EPYC).", "RPBE single points on a crystal at several volumes in VASP (2 atoms): 38 s on 16 vCPUs (AMD EPYC).", "BEEF-vdW single points on a crystal at several volumes in VASP (2 atoms): 399 s on 16 vCPUs (AMD EPYC).", "r²SCAN+rVV10 single points on a crystal at several volumes in VASP (2 atoms): 128 s on 16 vCPUs (AMD EPYC).", "a search with the learned potential PET-MAD, 4 runs (96 atoms): 50 to 100 s each on 16 vCPUs (AMD EPYC).", "rev-vdW-DF2 relaxation of a slab in VASP, with the learned potential PET-MAD choosing the steps, 5 runs (96 atoms): 2,161 to 4,215 s each on 16 vCPUs (AMD EPYC, Intel Xeon).", "rev-vdW-DF2 single point on a slab in VASP, with Bader's charges by critic2, 4 runs (96 atoms): 1,274 to 2,002 s each on 16 vCPUs (AMD EPYC, Intel Xeon).", "RPBE, BEEF-vdW and r²SCAN+rVV10 single points on a slab in VASP, 4 runs (96 atoms): 5,127 to 7,115 s each on 16 vCPUs (AMD EPYC, Intel Xeon).", "rev-vdW-DF2 test for spin in VASP, 4 runs (96 atoms): 4,735 to 24,619 s each on 16 vCPUs (AMD EPYC, Intel Xeon).", "rev-vdW-DF2 relaxation of a molecule, and its single points in four functionals, in VASP, 3 runs (2 to 4 atoms): 132 to 206 s each on 16 vCPUs (AMD EPYC, Intel Xeon)."]}